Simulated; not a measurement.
{"formula": "PuI3", "space_group": "Cmcm", "property": "a calculation that gave no result", "of": {"calculation": "the phonons' Boltzmann equation", "settings": {"functional": "r2SCAN", "temperature": 300, "grain": 100}}, "method": {"name": "the phonons' Boltzmann equation, for the crystal as relaxed in r²SCAN+rVV10", "program": "dft"}, "notes": ["The remaining notes are on the crystal's structure and ground state.", "A partly filled 5f shell has several states in r²SCAN, and a calculation can end in one that is up to 0.1 eV per atom above the lowest, with another gap and another ranking of the magnetic orders.", "r²SCAN puts the filled 5f levels of plutonium too high and the empty ones too low, so the real gap may be much wider than r²SCAN's, as it was by 1.5 to 2 eV in our tests of three dioxides.", "r²SCAN+rVV10 can choose the wrong magnetic order, or give one to a crystal that really has none."], "caution": "The crystal's structure or ground state is in some doubt; see the notes after the results.", "structure": {"cell": {"a": 4.278, "b": 14.075, "c": 9.952}, "sites": [["Pu", "4c", 0, 0.2403, 0.25], ["I", "4c", 0, 0.5793, 0.25], ["I", "8f", 0, 0.1463, 0.567]], "relaxed_in": "r²SCAN+rVV10", "starting_structure": "a calculated one from the Materials Project"}, "ground_state": {"method": "r²SCAN+rVV10", "program": "dft", "energy_above_hull_meV_per_atom": 0, "magnetic_order": "ferromagnetic", "kind_of_order_is_decided_in_this_method": false}, "notes_on_the_results": {"notes": ["The conductivity isn't settled, since in 2 of the first 2 pairs of displaced supercells the electrons settled with other magnetic moments than the crystal's at rest.", "The remaining notes are on the crystal's structure and ground state.", "The ground state's moments on plutonium are the spins alone, without the orbital moments that spin–orbit coupling brings. The real moments on plutonium, and their order, may be quite different, or they may vanish.", "The magnetic order is undecided, since an order that lay near or below parallel spins in rougher runs has no final run on this structure.", "A distortion to a lower symmetry strains the crystal by up to 0.5% and shifts atoms by up to 0.02 Å, which is averaged out in the structure that is given."]}, "run_times": {"this_calculation": ["Drawing of randomly displaced supercells: 1 s on 4 vCPUs (AMD EPYC).", "r²SCAN+rVV10 single point, with its SCF unconverged, 4 runs (spin-polarised): from 17 min (48 atoms, 4 k-points) to 58 min (80 atoms, 3 k-points) on 16 vCPUs (AMD EPYC), summing to 2.5 h.", "r²SCAN+rVV10 single point, 4 runs (spin-polarised): from 79 min (48 atoms, 4 k-points) to 5.3 h (80 atoms, 3 k-points) on 32 vCPUs, summing to 12 h.", "Together these used 413 vCPU-hours."]}}